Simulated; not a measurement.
{"formula": "Yb4YO(BO3)3", "space_group": "Cm", "property": "relaxed structure and formation energy", "method": {"name": "r²SCAN", "program": "our DFT code", "known_error": "On oxides and halides in our tests, it missed measured formation enthalpies by 0.07 eV per atom and volumes by 1% on average. Its competing phases and elements may have used any of our builds. Put on one zero, their energies agreed within 0.13 meV per atom in nine of ten, but about one magnetic run in fifty ended in another state."}, "notes": ["A learned potential took the relaxation's first steps, and DFT finished it. No distortion of lower symmetry was looked for, except any that an order of spins or orbitals brings, so the crystal may be unstable against one.", "The hull is built from a list of measured and predicted phases of these elements, in the same method. Most of those were relaxed by a learned potential and then loosely by DFT, which in a few left the potential's cell as it was.", "In our tests the cohesive energies of 22 transition metals missed by 0.4 eV per atom on average, and a compound carries its elements' errors in proportion.", "A label such as Yb1 counts that element's sites, in the structure's order.", "Our list of phases has no other structure of this formula, so none was compared.", "r²SCAN binds trivalent Yb too weakly, by about 0.6 eV for each Yb atom beyond its usual error, and divalent YbCl₂ by 0.4, in our tests against measurement."], "caution": "Some of these results are doubtful; see the notes after them.", "structure": {"cell": {"a": 8.052, "b": 16.019, "c": 3.565, "beta": 101.3}, "sites": [["Yb", "4b", 0, 0.11, 0], ["Yb", "4b", 0.1165, 0.3174, 0.3187], ["Y", "2a", 0.3628, 0, 0.6772], ["B", "2a", 0.7316, 0, 0.3706], ["B", "4b", 0.3045, 0.1944, 0.7547], ["O", "2a", 0.1901, 0, 0.098], ["O", "2a", 0.5567, 0, 0.2756], ["O", "4b", 0.1445, 0.175, 0.5567], ["O", "4b", 0.3178, 0.4251, 0.4195], ["O", "4b", 0.3295, 0.2676, 0.9594], ["O", "4b", 0.4398, 0.1411, 0.7424]], "relaxed_in": "r²SCAN", "before_relaxation": {"source": "a guess, made by putting other elements into another crystal's structure, and relaxing or resizing it with learned potentials", "space_group": "Cm", "cell": {"a": 8.073, "b": 16.008, "c": 3.54, "beta": 101.15}, "sites": [["Yb", "4b", 0, 0.1107, 0], ["Yb", "4b", 0.1161, 0.3188, 0.3171], ["Y", "2a", 0.363, 0, 0.6815], ["B", "2a", 0.7324, 0, 0.3712], ["B", "4b", 0.3033, 0.1953, 0.7522], ["O", "2a", 0.1899, 0, 0.1016], ["O", "2a", 0.5572, 0, 0.2783], ["O", "4b", 0.1437, 0.1763, 0.5526], ["O", "4b", 0.3182, 0.425, 0.4197], ["O", "4b", 0.3285, 0.2684, 0.9595], ["O", "4b", 0.4376, 0.1411, 0.7413]]}}, "values": {"formation_energy_eV_per_atom": -3.15, "energy_above_hull_meV_per_atom": 51, "cohesive_energy_eV_per_atom": 6.44, "band_gap_eV": 0.09, "gap_is_direct": true, "least_direct_gap_eV": 0.09, "density_g_per_cm3": 7.17, "volume_Å3_per_atom": 12.53, "magnetic_order": "none", "formation_energy_with_spin_orbit_eV_per_atom": -3.133, "band_gap_with_spin_orbit_eV": 0.0, "states_at_fermi_level_with_spin_orbit_per_eV_per_atom": null, "dimensions_of_bonding": 3, "is_polar": true, "nearest_neighbours_Å": {"B–O": 1.37, "Y–O": 2.24, "Yb–O": 2.32}, "neighbours": {"Yb1": "6 O at 2.32 to 2.38 Å [YbO₆ octahedron, angles 79 to 103°]", "Yb2": "7 O at 2.35 to 2.77 Å [1 more O at 2.96 Å]", "Y": "6 O at 2.24 to 2.38 Å [YO₆ octahedron, angles 78 to 105°]", "B1 and B2": "3 O at 1.37 to 1.39 Å", "O1": "2 Y at 2.24 and 2.25 Å and 2 Yb at 2.32 Å", "O2": "1 B at 1.38 Å and 2 Y at 2.32 and 2.38 Å", "O3 and O4": "1 B at 1.38 Å and 3 Yb at 2.34 to 2.43 Å", "O5": "1 B at 1.37 Å and 4 Yb at 2.38 to 2.77 Å", "O6": "1 B at 1.39 Å, 1 Y at 2.34 Å and 2 Yb at 2.35 and 2.36 Å"}, "shortest_distances_of_other_pairs_Å": {"Yb–B": 2.77, "Yb–Yb": 3.52, "Y–Y": 3.57, "Yb–Y": 3.78}, "lowest_mixture_of_other_formulas": [{"formula": "Yb5O(BO3)3", "space_group": "Cm", "share_of_atoms": 0.67, "formation_energy_eV_per_atom": -3.158, "structure_is_by_analogy": true}, {"formula": "YBO3", "space_group": "Cmcm", "share_of_atoms": 0.194, "formation_energy_eV_per_atom": -3.377, "structure_is_from": "the Materials Project"}, {"formula": "Yb2YO4", "space_group": "Pbam", "share_of_atoms": 0.117, "formation_energy_eV_per_atom": -3.588, "structure_is_by_analogy": true}, {"formula": "YbB6", "space_group": "Pm-3m", "share_of_atoms": 0.019, "formation_energy_eV_per_atom": -0.491, "structure_is_from": "the Materials Project"}], "energy_above_that_mixture_meV_per_atom": 51}, "notes_on_the_results": {"notes": ["The values with spin–orbit coupling rest on a further run, with no atom moved. All the others leave it out. In our tests on six compounds, our DFT code and VASP differed by 0.01 eV per atom on average in the coupling's effect on the formation energy. The states vary steeply with energy near the Fermi level, so their average can be far from the density at that level itself.", "With a gap as narrow as this crystal's, r²SCAN can put the wrong valley lowest, as it does in Ge.", "Through its 6 O, Yb1 shares edges with 5 Yb, and corners with 2 Yb (Yb–O–Yb 99 to 128°), 2 Y and 5 B. Through its 7 O, Yb2 shares edges with 5 Yb and 2 B, and corners with 5 Yb, 2 Y and 3 B. Through its 6 O, Y shares edges with 2 Y, and corners with 8 Yb and 4 B. Through its 3 O, B1 shares corners with 6 Yb and 2 Y. Through its 3 O, B2 shares edges with 2 Yb, and corners with 5 Yb and 1 Y.", "The formation energy is relative to fcc Yb, hcp Y (ferromagnetic in r²SCAN, unlike the real metal; the moments lower that metal by about 40 meV per Y atom), α-rhombohedral B and O₂ molecules.", "The relaxed crystal is itself among the listed phases, one built by analogy with a form of Ca₄YB₃O₁₀.", "No lower state came from starting with parallel spins.", "The band gap is direct, at Γ. The valence bands are as high at a point near k = (0.31, 0, −0.02), to within 0.01 eV. r²SCAN puts ytterbium's filled 4f states too high, so the real gap may be much wider than r²SCAN's. Here k is in the reciprocal axes of the conventional cell.", "With spin–orbit coupling any gap is at most 0.03 eV."]}, "run_times": {"relaxation_and_ground_state": ["The learned potential PET-MAD, first guess at the structure, which DFT may not use (18 atoms): 18 s on 4 vCPUs (AMD EPYC).", "Our DFT code, r²SCAN single point, 3 runs (18 atoms): from 31 s (81 k-points, light settings) to 55 s (108 k-points) on 4 vCPUs (Intel Xeon), summing to 2.1 min.", "Our DFT code, r²SCAN single point, 3 runs (18 atoms): from 7 s (81 k-points, spin-polarised, light settings) to 48 s (432 k-points) on 16 vCPUs, summing to 70 s.", "Our DFT code, r²SCAN relaxation (18 atoms, 180 k-points, 6 steps): 72 s on 16 vCPUs (Intel Xeon).", "Our DFT code, r²SCAN single point with band energies, 2 runs (18 atoms, 240 k-points): 10 s (bands at 16 k-points) and 27 s (bands at 275 k-points) on 16 vCPUs (AMD EPYC).", "Our DFT code, r²SCAN+SOC single point with band energies (18 atoms, 108 k-points, bands at 13 k-points): 63 s on 16 vCPUs (Intel Xeon).", "Our DFT code, r²SCAN+SOC single point with density of states (18 atoms, 81 k-points, 648-point k-mesh for the density of states): 7.7 min on 16 vCPUs (Intel Xeon).", "Together these used 3.3 vCPU-hours."]}}